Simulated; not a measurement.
{"material": "amorphous SiO₂/largely crystalline HfO₂ with an oxide layer of 75% Lu and 25% Sn", "family": "dipole layers between amorphous silica and largely crystalline hafnia", "design": {"dopant": "Sn", "codopant": "Lu", "share": 75}, "added_cations_1e14_per_cm2": {"Lu": 5.44, "Sn": 1.81}, "method": "Learned potentials made this structure. NEP89 quenched the two films, and PET-MAD relaxed them, and then, with every mass set to 25 u, melted the middle of the stack at 5000 K, held it at 3200 K for 4.5 ps, cooled it to 1400 K in 9 ps and then to 100 K, and relaxed it. r²SCAN at 500 eV (PAW, Γ point, dipole correction) then relaxed it for up to 12 steps, towards 0.12 eV/Å. Atoms tagged 0 stayed where the potentials put them, and those tagged 2 moved as one body. The undoped stacks' and crystalline oxides' values were calculated beforehand in the DFT code, with the same PAW files. A threshold shift is the vacuum step of a blank, which is the same stack with a layer of HfO₂, less this stack's.", "check_against_measurements": "This method missed its check: for six elements, differences between mean shifts were 0.32 V off, where 0.25 was allowed and predicting no change gives 0.44. That supports a large change's direction, and not its size. The other quantities are unchecked. No measured shift was compared for Lu. No measured shift was compared for Sn.", "limits": "There is no silicon channel, gate metal or fixed charge, and the layer was put at the interface by hand. The potentials have no explicit long-range electrostatics. PET-MAD's energies favour large dipoles more than r²SCAN's do, so it probably exaggerates differences between layers. The slab's free faces can set its gap. The melt's height is fixed by an assumed volume for each oxide, which the added thickness mostly repeats.", "note": "This is one small glass. Its step scatters from glass to glass by 0.6 to 1.2 V, depending on the layer, so only the mean of many is a prediction. A state's shares are as the DFT code divides it among the atoms, and another division would give other shares.", "zero_of_the_shifts": "The blank only adds HfO₂ to HfO₂, which should shift nothing, yet its vacuum step lies 0.26 ± 0.05 V from that of the stack with no layer, for an unknown cause. So the zero of these shifts is unsure by about that much, and those from the blank were mostly more negative than the measured ones.", "threshold_shift_of_all_cells_V": {"mean": -0.332, "standard_error": 0.072, "cells": 120, "mean_from_the_stack_with_no_layer": -0.061}, "r2SCAN": {"vacuum_step_hafnia_less_silica_eV": -0.683, "slab_gap_eV": 3.273, "highest_filled_state_shares": {"O": 0.93, "Si": 0.0, "Hf": 0.07, "Lu": 0.0, "Sn": 0.0}, "lowest_empty_state_shares": {"O": 0.59, "Si": 0.07, "Hf": 0.04, "Lu": 0.03, "Sn": 0.27}, "threshold_shift_V": -1.146, "largest_force_left_eV_per_angstrom": 0.1, "dopants": {"Lu": {"effective_coordination_number": 5.0, "oxygen_bond_angstrom": 2.195, "share_of_its_oxygens_on_Si": 0.46, "share_of_its_oxygens_on_Hf": 0.5}, "Sn": {"effective_coordination_number": 4.44, "oxygen_bond_angstrom": 1.971, "share_of_its_oxygens_on_Si": 0.44, "share_of_its_oxygens_on_Hf": 0.44}}, "Si_O_Si_bridges": 41, "oxygens_on_one_Si": 14, "O_O_bonds": 0}, "structure_from_the_learned_potentials": {"cell_angstrom": [10.5, 10.5, 29.0], "elements": "O O Si O O Si O O O O Si Si O Si O O Si Si Si O Si O O O Si Si O O O O Si Si O O O O Si O O O O O Si O Si Si O Si O O O O Si O O O O O O O O Si O Si Si Si O O Si O O O O O Hf O O O O O O Hf Hf Hf Hf O Hf Hf O O O O O O O Hf O Hf O O O O O O Hf O Hf Hf O O Hf O Hf O O O O O Hf Hf Hf O O Hf O O O Hf O O O Hf Hf O O Hf O O O O Hf Hf O O Lu O O Lu Sn O O Lu Lu Sn O O O O O Lu Lu O O O O", "tags": "100111001101111001110010100101000110100000010100001100010110011111110101211221212111122111112222212112211222112221221111111122221112212212112222111111111111111111111", "positions_angstrom": [[1.438, 5.597, 11.695], [4.109, 6.675, 7.351], [1.584, 4.051, 7.874], [8.104, 9.165, 12.451], [9.427, 0.675, 11.21], [1.77, 4.095, 11.047], [2.352, 7.379, 5.598], [8.678, 5.124, 7.491], [1.753, 0.213, 9.357], [8.75, 3.673, 9.607], [1.629, 8.667, 6.318], [0.419, 6.824, 11.163], [7.381, 5.694, 10.907], [1.973, 9.045, 9.408], [10.084, 5.074, 14.389], [1.655, 8.47, 7.945], [7.398, 9.168, 8.407], [4.529, 7.031, 12.668], [8.791, 4.227, 13.762], [3.995, 10.367, 13.721], [3.836, 0.393, 6.176], [2.869, 3.189, 7.406], [3.424, 8.212, 12.287], [0.127, 3.354, 7.71], [2.763, 9.418, 13.166], [7.943, 5.652, 6.127], [7.91, 9.407, 5.307], [6.766, 0.675, 11.878], [6.96, 10.434, 7.487], [1.187, 8.022, 10.398], [5.672, 6.67, 7.771], [6.789, 10.482, 5.866], [5.194, 10.15, 5.626], [3.597, 9.303, 9.66], [5.57, 1.34, 14.881], [5.534, 3.272, 6.532], [8.031, 10.35, 11.321], [0.074, 8.82, 5.83], [6.182, 8.06, 8.466], [6.534, 6.389, 6.44], [7.602, 4.289, 5.255], [2.514, 9.981, 5.924], [3.943, 3.288, 6.177], [4.042, 1.542, 10.252], [9.007, 8.393, 6.033], [4.142, 1.496, 14.161], [3.984, 0.674, 7.782], [2.973, 6.073, 6.345], [8.116, 2.613, 7.158], [3.692, 1.853, 5.422], [0.964, 2.886, 11.728], [1.593, 4.3, 9.47], [9.042, 3.619, 8.006], [3.614, 4.779, 5.523], [7.008, 1.477, 5.222], [4.921, 6.24, 11.255], [8.846, 6.849, 5.48], [3.726, 6.12, 13.735], [7.786, 2.095, 17.0], [8.65, 8.45, 7.631], [5.913, 5.393, 8.739], [3.421, 0.416, 9.277], [9.097, 4.283, 12.152], [8.779, 4.862, 10.689], [4.437, 2.762, 11.252], [5.872, 5.246, 10.394], [10.331, 7.289, 12.586], [5.712, 3.654, 10.744], [7.038, 2.917, 5.992], [7.796, 9.648, 9.868], [1.665, 5.462, 7.096], [4.444, 2.25, 12.769], [0.612, 6.039, 23.772], [2.937, 2.044, 15.056], [1.855, 4.107, 19.555], [8.252, 7.78, 21.763], [5.532, 0.785, 21.958], [10.447, 2.372, 16.844], [8.297, 2.528, 23.717], [8.864, 10.219, 17.749], [0.607, 2.539, 23.777], [7.69, 8.82, 16.692], [2.386, 7.974, 19.71], [9.237, 7.762, 19.455], [5.451, 4.211, 19.227], [0.605, 9.542, 23.778], [7.005, 4.28, 23.345], [5.394, 7.989, 18.601], [0.659, 8.292, 18.606], [5.885, 9.581, 17.134], [4.366, 9.337, 20.041], [6.023, 0.979, 19.189], [8.252, 4.277, 21.759], [8.297, 9.525, 23.723], [5.532, 4.285, 21.955], [1.754, 7.79, 23.349], [0.282, 0.787, 21.961], [3.597, 0.788, 19.574], [3.002, 7.796, 21.762], [1.194, 0.092, 17.04], [7.834, 10.243, 15.217], [8.252, 0.776, 21.765], [5.532, 7.788, 21.957], [9.299, 1.672, 19.484], [7.794, 0.274, 19.589], [0.28, 7.789, 21.962], [4.416, 2.535, 22.244], [7.003, 7.78, 23.348], [9.572, 6.106, 20.227], [1.694, 1.851, 19.132], [1.752, 0.79, 23.352], [8.302, 6.024, 23.718], [9.668, 2.534, 22.246], [8.419, 4.787, 16.76], [5.856, 2.533, 23.772], [3.048, 9.541, 23.722], [0.062, 0.856, 14.283], [3.7, 1.086, 17.613], [8.903, 3.348, 18.251], [9.14, 1.339, 15.632], [2.039, 2.146, 16.916], [7.318, 3.886, 19.321], [6.272, 7.033, 17.043], [0.345, 0.252, 18.86], [3.003, 4.288, 21.759], [3.053, 6.04, 23.713], [3.05, 2.543, 23.72], [9.67, 6.034, 22.246], [2.069, 8.656, 14.424], [7.275, 8.687, 19.225], [5.069, 6.172, 19.645], [9.666, 9.536, 22.249], [7.001, 0.78, 23.349], [5.452, 3.865, 17.283], [5.859, 6.033, 23.769], [4.42, 6.036, 22.24], [2.103, 6.035, 19.79], [0.282, 4.284, 21.961], [3.394, 8.038, 17.952], [0.041, 4.125, 18.98], [1.757, 4.287, 23.347], [4.415, 9.537, 22.247], [5.855, 9.533, 23.775], [3.003, 0.794, 21.765], [1.814, 8.621, 16.637], [8.631, 2.741, 14.305], [5.878, 7.789, 13.241], [5.792, 1.317, 17.028], [0.375, 1.129, 12.411], [0.972, 6.775, 15.927], [9.591, 9.654, 20.202], [1.607, 6.528, 13.886], [6.455, 5.22, 16.03], [9.606, 6.193, 16.06], [1.848, 10.337, 12.222], [9.812, 6.054, 10.263], [8.368, 7.508, 15.092], [2.572, 3.875, 17.738], [8.971, 7.387, 17.535], [8.032, 7.169, 13.038], [6.362, 10.082, 13.61], [7.454, 5.135, 14.029], [3.324, 3.917, 11.285], [1.95, 10.005, 19.831], [4.19, 2.759, 20.078]]}, "structure_after_r2SCAN": {"cell_angstrom": [10.5, 10.5, 29.0], "elements": "O O Si O O Si O O O O Si Si O Si O O Si Si Si O Si O O O Si Si O O O O Si Si O O O O Si O O O O O Si O Si Si O Si O O O O Si O O O O O O O O Si O Si Si Si O O Si O O O O O Hf O O O O O O Hf Hf Hf Hf O Hf Hf O O O O O O O Hf O Hf O O O O O O Hf O Hf Hf O O Hf O Hf O O O O O Hf Hf Hf O O Hf O O O Hf O O O Hf Hf O O Hf O O O O Hf Hf O O Lu O O Lu Sn O O Lu Lu Sn O O O O O Lu Lu O O O O", "tags": "100111001101111001110010100101000110100000010100001100010110011111110101211221212111122111112222212112211222112221221111111122221112212212112222111111111111111111111", "positions_angstrom": [[1.724, 5.466, 11.674], [4.109, 6.675, 7.351], [1.584, 4.051, 7.874], [8.365, 9.052, 12.354], [9.7, 0.536, 11.12], [2.002, 3.971, 10.989], [2.352, 7.379, 5.598], [8.678, 5.124, 7.491], [1.916, 0.137, 9.46], [8.832, 3.617, 9.604], [1.629, 8.667, 6.318], [0.694, 6.686, 11.148], [7.594, 5.633, 10.85], [2.124, 8.968, 9.396], [10.471, 4.994, 14.345], [1.655, 8.47, 7.945], [7.398, 9.168, 8.407], [4.858, 6.952, 12.682], [9.188, 4.128, 13.726], [4.31, 10.338, 13.654], [3.836, 0.393, 6.176], [2.869, 3.189, 7.406], [3.85, 8.178, 12.231], [0.127, 3.354, 7.71], [3.114, 9.343, 13.094], [7.943, 5.652, 6.127], [7.91, 9.407, 5.307], [7.069, 0.64, 11.946], [6.96, 10.434, 7.487], [1.463, 7.881, 10.39], [5.672, 6.67, 7.771], [6.789, 10.482, 5.866], [5.194, 10.15, 5.626], [3.759, 9.185, 9.538], [5.91, 1.319, 14.774], [5.534, 3.272, 6.532], [8.262, 10.287, 11.289], [0.074, 8.82, 5.83], [6.182, 8.06, 8.466], [6.534, 6.389, 6.44], [7.602, 4.289, 5.255], [2.514, 9.981, 5.924], [3.943, 3.288, 6.177], [4.358, 1.349, 10.249], [9.007, 8.393, 6.033], [4.48, 1.469, 14.054], [3.984, 0.674, 7.782], [2.973, 6.073, 6.345], [8.116, 2.613, 7.158], [3.692, 1.853, 5.422], [1.284, 2.75, 11.737], [1.61, 4.252, 9.466], [9.042, 3.619, 8.006], [3.614, 4.779, 5.523], [7.008, 1.477, 5.222], [5.161, 6.127, 11.287], [8.846, 6.849, 5.48], [4.027, 6.052, 13.731], [8.252, 2.079, 16.867], [8.65, 8.45, 7.631], [5.913, 5.393, 8.739], [3.578, 0.316, 9.294], [9.41, 4.23, 12.099], [8.99, 4.805, 10.67], [4.72, 2.663, 11.138], [6.075, 5.173, 10.367], [10.647, 7.182, 12.571], [5.992, 3.565, 10.658], [7.038, 2.917, 5.992], [7.85, 9.664, 9.842], [1.665, 5.462, 7.096], [4.706, 2.277, 12.685], [1.194, 6.06, 23.618], [3.279, 2.057, 14.921], [2.262, 4.16, 19.345], [8.834, 7.801, 21.609], [6.114, 0.805, 21.804], [10.917, 2.295, 16.748], [8.879, 2.549, 23.563], [9.392, 10.252, 17.563], [1.189, 2.56, 23.623], [8.136, 8.8, 16.618], [2.881, 7.984, 19.606], [9.751, 7.764, 19.35], [5.958, 4.211, 19.152], [1.187, 9.562, 23.624], [7.587, 4.3, 23.191], [5.867, 8.009, 18.495], [1.156, 8.274, 18.502], [6.32, 9.566, 16.988], [4.885, 9.349, 19.896], [6.529, 0.934, 19.042], [8.834, 4.298, 21.605], [8.879, 9.546, 23.569], [6.114, 4.305, 21.801], [2.336, 7.811, 23.195], [0.864, 0.808, 21.807], [4.096, 0.798, 19.449], [3.584, 7.816, 21.608], [1.716, 0.067, 16.927], [8.236, 10.19, 15.118], [8.834, 0.797, 21.611], [6.114, 7.808, 21.803], [9.821, 1.71, 19.35], [8.312, 0.304, 19.462], [0.862, 7.81, 21.808], [4.998, 2.556, 22.09], [7.585, 7.801, 23.194], [10.135, 6.109, 20.086], [2.172, 1.9, 19.029], [2.334, 0.81, 23.198], [8.884, 6.045, 23.564], [10.25, 2.555, 22.092], [8.763, 4.766, 16.662], [6.438, 2.554, 23.618], [3.63, 9.562, 23.568], [0.45, 0.648, 14.185], [4.167, 1.114, 17.49], [9.359, 3.331, 18.094], [9.621, 1.2, 15.589], [2.505, 2.147, 16.799], [7.801, 3.81, 19.235], [6.735, 7.026, 16.95], [0.855, 0.284, 18.734], [3.585, 4.308, 21.605], [3.635, 6.06, 23.559], [3.632, 2.563, 23.566], [10.252, 6.054, 22.092], [2.423, 8.551, 14.33], [7.787, 8.727, 19.035], [5.588, 6.192, 19.566], [10.248, 9.557, 22.095], [7.583, 0.8, 23.195], [5.916, 3.81, 17.21], [6.441, 6.054, 23.615], [5.002, 6.057, 22.086], [2.606, 6.049, 19.672], [0.864, 4.305, 21.807], [3.877, 8.021, 17.837], [0.511, 4.262, 18.61], [2.339, 4.308, 23.193], [4.997, 9.558, 22.093], [6.437, 9.553, 23.621], [3.585, 0.814, 21.611], [2.252, 8.558, 16.553], [9.13, 2.629, 14.232], [6.22, 7.643, 13.285], [6.249, 1.345, 16.908], [0.671, 0.962, 12.311], [1.367, 6.691, 15.895], [10.102, 9.68, 20.049], [1.919, 6.405, 13.855], [6.808, 5.209, 15.924], [9.999, 6.137, 16.01], [2.179, 10.209, 12.122], [10.039, 5.986, 10.25], [8.791, 7.465, 15.02], [3.045, 3.895, 17.571], [9.432, 7.371, 17.448], [8.389, 7.072, 12.999], [6.683, 9.978, 13.635], [7.842, 5.028, 13.982], [3.573, 3.775, 10.973], [2.448, 10.02, 19.713], [4.759, 2.735, 19.944]]}, "run_times": ["melt and quench of 2 cells with the learned potential PET-MAD, 64 runs (165 atoms): 3,863 to 7,156 s each on 4 vCPUs (AMD EPYC).", "r²SCAN relaxation, 128 runs (165 atoms): 141 to 1,082 s each on 16 vCPUs (AMD EPYC, Intel Xeon).", "HSE06 single point, 4 runs (165 atoms): 471 to 678 s each on 16 vCPUs (AMD EPYC)."]}